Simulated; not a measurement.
{"material": "amorphous Hf₀.₆Ti₀.₄O₁.₄₅N₀.₃₆ on monolayer MoS₂", "family": "amorphous insulators on monolayer channels", "design": {"channel": "MoS2", "host": "Hf", "guest": "Ti", "share": 0.4, "nitrogen": 0.2}, "what": "one cell of amorphous Hf₀.₆Ti₀.₄O₁.₄₅N₀.₃₆", "formula": "Hf22Ti15N14O53", "method": "Quenched from the melt with the learned potential PET-MAD, which also gave the vibrations, and relaxed with its cell in r²SCAN (our DFT code). The gap with vibrations is from one snapshot, so its difference from the gap at rest is noisy. A gap is at Γ. It passes over one filled level for every 20 anions, and up to as many empty ones that are spread over fewer than ten atoms. The optical permittivity is from r²SCAN in VASP.", "check_against_measurements": {"summary": "This method failed its check, against 20 barriers for holes by photoemission on MoS₂ and WS₂ of one or more layers. A change of insulator was 1.31 eV off (root mean square), where 0.5 was allowed and predicting no change gives 1.28. The values were 1.0 eV off, and the worst, one each of TiO₂ and ZnO, 2.5 eV. Three changes of channel on silica were 0.95 eV off, against 0.57. Six conduction edges by internal photoemission were from 0.4 eV too low to 1.4 eV too high. These figures are from before hydrogen was tethered to the anions in the melt. The channel's gap, which the barrier for electrons subtracts, is unchecked, as are the density, the permittivity and the bonds.", "properties": {}}, "caveats": ["By our own rule, a cell is partly crystallised if its cations' strongest Bragg peak is over half a perfect crystal's. Glassy ones have 0.15 to 0.4 of it, and some lie between.", "The hybrid's gaps of these glasses can miss those of real films by about 2 eV either way. Silica's is 9.9 eV against a measured 8.9 (Afanas'ev and Stesmans, 2000)."], "quench_ps": 13.8, "partly_crystallised": false, "density_g_cm3": 7.052, "optical_permittivity_zz": 5.123, "gap_ev": {"r2scan": 2.951, "hse06": 3.985, "dielectric_dependent_pbe0": 4.269, "dielectric_dependent_pbe0_with_vibrations": 3.921}, "cations": {"Hf": {"anions_around": 6.273, "median_bond_angstrom": 2.121}, "Ti": {"anions_around": 5.067, "median_bond_angstrom": 1.939}}, "largest_force_left_ev_angstrom": 0.045, "structure_from_learned_potential": {"lattice_angstrom": [[11.023, 0.0, 0.0], [0.0, 11.023, 0.0], [0.0, 0.0, 11.023]], "sites_fractional": [["Hf", 0.5235, 0.8014, 0.5628], ["Hf", 0.9669, 0.091, 0.956], ["O", 0.821, 0.9401, 0.3062], ["O", 0.5073, 0.9629, 0.6877], ["O", 0.8305, 0.3, 0.2787], ["O", 0.6459, 0.9617, 0.4976], ["N", 0.168, 0.3243, 0.0881], ["Ti", 0.9249, 0.3343, 0.7797], ["O", 0.2392, 0.2697, 0.3557], ["Ti", 0.5899, 0.6679, 0.2414], ["Hf", 0.4713, 0.0873, 0.548], ["O", 0.2535, 0.8264, 0.2337], ["Ti", 0.2087, 0.8934, 0.5826], ["Ti", 0.8508, 0.846, 0.1465], ["Hf", 0.4434, 0.5807, 0.7444], ["Hf", 0.1166, 0.6059, 0.6975], ["O", 0.5467, 0.876, 0.9303], ["O", 0.2366, 0.534, 0.2377], ["O", 0.0299, 0.7233, 0.8125], ["N", 0.3628, 0.9174, 0.5051], ["O", 0.6297, 0.4804, 0.6551], ["Hf", 0.9447, 0.5995, 0.94], ["Ti", 0.8105, 0.0021, 0.5431], ["O", 0.9375, 0.9463, 0.8554], ["Ti", 0.8548, 0.1134, 0.2615], ["O", 0.4788, 0.9443, 0.1773], ["N", 0.2148, 0.9686, 0.7323], ["Ti", 0.5795, 0.1719, 0.0902], ["O", 0.4824, 0.0625, 0.3675], ["O", 0.4201, 0.7637, 0.7287], ["O", 0.0078, 0.1835, 0.7965], ["O", 0.617, 0.5633, 0.3707], ["O", 0.9105, 0.2095, 0.084], ["O", 0.8215, 0.7374, 0.0137], ["Hf", 0.5377, 0.4777, 0.0215], ["O", 0.036, 0.6547, 0.3256], ["Hf", 0.7818, 0.5853, 0.6121], ["Ti", 0.3707, 0.9267, 0.3338], ["O", 0.7837, 0.0729, 0.6856], ["O", 0.6903, 0.7275, 0.5694], ["N", 0.0277, 0.4689, 0.827], ["N", 0.7865, 0.3157, 0.8597], ["Ti", 0.667, 0.331, 0.7462], ["Hf", 0.6429, 0.0337, 0.7943], ["O", 0.9625, 0.6194, 0.5884], ["O", 0.3971, 0.0961, 0.8751], ["O", 0.6438, 0.1085, 0.957], ["Hf", 0.1942, 0.4459, 0.9369], ["O", 0.8629, 0.9904, 0.084], ["O", 0.9151, 0.8819, 0.6031], ["O", 0.6746, 0.1079, 0.2146], ["O", 0.3147, 0.8467, 0.9826], ["O", 0.1827, 0.7348, 0.5921], ["Hf", 0.1527, 0.1383, 0.6808], ["O", 0.0185, 0.822, 0.1611], ["Hf", 0.3685, 0.9175, 0.8232], ["Ti", 0.6915, 0.7257, 0.8896], ["O", 0.8378, 0.359, 0.6343], ["N", 0.1359, 0.0536, 0.0226], ["N", 0.845, 0.1311, 0.4384], ["Hf", 0.1534, 0.6769, 0.1879], ["O", 0.4659, 0.6298, 0.5606], ["N", 0.3168, 0.1879, 0.5946], ["Hf", 0.517, 0.4616, 0.4963], ["O", 0.6836, 0.8018, 0.1966], ["O", 0.4641, 0.6764, 0.135], ["O", 0.6436, 0.3229, 0.0899], ["O", 0.4935, 0.4302, 0.2103], ["O", 0.1459, 0.4852, 0.5467], ["Hf", 0.3197, 0.3795, 0.2166], ["Ti", 0.1378, 0.1453, 0.3967], ["Hf", 0.6737, 0.4065, 0.2655], ["Ti", 0.2651, 0.3636, 0.5202], ["O", 0.2475, 0.0398, 0.3071], ["N", 0.5722, 0.194, 0.6864], ["O", 0.674, 0.5581, 0.144], ["O", 0.1187, 0.0255, 0.5234], ["N", 0.5598, 0.6166, 0.893], ["N", 0.3859, 0.4156, 0.6367], ["O", 0.9248, 0.4832, 0.0825], ["O", 0.2694, 0.5637, 0.8017], ["O", 0.3593, 0.4584, 0.0209], ["Hf", 0.9947, 0.3457, 0.1657], ["Hf", 0.4033, 0.2701, 0.7537], ["Hf", 0.6311, 0.9511, 0.3069], ["Ti", 0.4557, 0.8287, 0.0589], ["N", 0.8074, 0.6428, 0.7949], ["O", 0.4107, 0.2109, 0.1106], ["O", 0.517, 0.8025, 0.3651], ["O", 0.8431, 0.4946, 0.4433], ["N", 0.236, 0.2793, 0.8396], ["O", 0.7251, 0.863, 0.7889], ["Hf", 0.8967, 0.3066, 0.4638], ["Hf", 0.1259, 0.9719, 0.1837], ["N", 0.0301, 0.1109, 0.2725], ["O", 0.5286, 0.3738, 0.8545], ["Hf", 0.2684, 0.1797, 0.995], ["O", 0.07, 0.2485, 0.538], ["Ti", 0.899, 0.8253, 0.757], ["Ti", 0.0121, 0.5443, 0.4367], ["O", 0.3645, 0.4326, 0.4046], ["O", 0.6175, 0.3299, 0.4192], ["O", 0.0258, 0.3941, 0.3499], ["O", 0.1188, 0.6105, 0.0202]]}, "structure_after_r2scan": {"lattice_angstrom": [[11.192, 0.359, -0.123], [0.359, 11.063, -0.086], [-0.123, -0.086, 10.833]], "sites_fractional": [["Hf", 0.5145, 0.7884, 0.5647], ["Hf", 0.9811, 0.078, 0.9391], ["O", 0.8146, 0.9415, 0.3014], ["O", 0.502, 0.953, 0.6836], ["O", 0.8327, 0.2879, 0.254], ["O", 0.645, 0.9754, 0.4959], ["N", 0.1784, 0.3244, 0.0925], ["Ti", 0.9235, 0.3301, 0.8275], ["O", 0.2223, 0.2797, 0.3468], ["Ti", 0.6007, 0.6745, 0.2532], ["Hf", 0.4586, 0.0798, 0.5465], ["O", 0.2426, 0.8235, 0.2374], ["Ti", 0.2076, 0.895, 0.5781], ["Ti", 0.8541, 0.8595, 0.1468], ["Hf", 0.4379, 0.5735, 0.7521], ["Hf", 0.1145, 0.6069, 0.6954], ["O", 0.551, 0.8873, 0.9237], ["O", 0.2493, 0.5337, 0.2767], ["O", 0.0228, 0.7163, 0.8179], ["N", 0.3573, 0.9094, 0.4963], ["O", 0.6352, 0.4626, 0.6567], ["Hf", 0.9469, 0.6051, 0.9513], ["Ti", 0.7982, 0.0148, 0.5531], ["O", 0.9402, 0.938, 0.841], ["Ti", 0.8495, 0.1101, 0.2744], ["O", 0.4724, 0.9184, 0.1751], ["N", 0.2185, 0.9782, 0.7278], ["Ti", 0.5839, 0.1884, 0.0875], ["O", 0.4682, 0.0579, 0.3617], ["O", 0.4112, 0.7607, 0.7274], ["O", 0.0035, 0.1765, 0.7799], ["O", 0.6136, 0.5607, 0.3768], ["O", 0.9437, 0.2515, 0.9962], ["O", 0.8217, 0.7533, 0.0132], ["Hf", 0.527, 0.4948, 0.0342], ["O", 0.0305, 0.654, 0.3335], ["Hf", 0.7793, 0.571, 0.6225], ["Ti", 0.3644, 0.9215, 0.3201], ["O", 0.7674, 0.0982, 0.6962], ["O", 0.6826, 0.7168, 0.5844], ["N", 0.0243, 0.4665, 0.8401], ["N", 0.7599, 0.3276, 0.846], ["Ti", 0.7037, 0.2948, 0.6997], ["Hf", 0.6247, 0.036, 0.7994], ["O", 0.954, 0.6161, 0.5964], ["O", 0.4091, 0.0958, 0.8718], ["O", 0.6527, 0.1107, 0.9604], ["Hf", 0.198, 0.4465, 0.943], ["O", 0.8894, 0.0091, 0.0898], ["O", 0.8994, 0.8851, 0.5953], ["O", 0.666, 0.1129, 0.2187], ["O", 0.3303, 0.8295, 0.9734], ["O", 0.1667, 0.7407, 0.5979], ["Hf", 0.1506, 0.1477, 0.6731], ["O", 0.014, 0.8188, 0.1678], ["Hf", 0.3707, 0.9189, 0.8208], ["Ti", 0.6912, 0.7362, 0.8902], ["O", 0.8581, 0.3492, 0.6423], ["N", 0.1467, 0.0439, 0.0158], ["N", 0.8454, 0.1309, 0.4433], ["Hf", 0.1553, 0.6689, 0.2075], ["O", 0.4649, 0.6191, 0.5626], ["N", 0.3099, 0.198, 0.5913], ["Hf", 0.5291, 0.4523, 0.4965], ["O", 0.687, 0.8037, 0.1949], ["O", 0.4717, 0.6644, 0.151], ["O", 0.6462, 0.3331, 0.077], ["O", 0.5053, 0.4196, 0.2207], ["O", 0.146, 0.4832, 0.5434], ["Hf", 0.3285, 0.3781, 0.2203], ["Ti", 0.1342, 0.1566, 0.3867], ["Hf", 0.6827, 0.4099, 0.2608], ["Ti", 0.2786, 0.3585, 0.5172], ["O", 0.2401, 0.0417, 0.2923], ["N", 0.5552, 0.1877, 0.6811], ["O", 0.6824, 0.5572, 0.1519], ["O", 0.1214, 0.0278, 0.5122], ["N", 0.5521, 0.6449, 0.9182], ["N", 0.3869, 0.4214, 0.6336], ["O", 0.9299, 0.4875, 0.0917], ["O", 0.2651, 0.5629, 0.8058], ["O", 0.3492, 0.4757, 0.0498], ["Hf", 0.0, 0.3358, 0.1557], ["Hf", 0.4064, 0.2808, 0.7593], ["Hf", 0.622, 0.9537, 0.3035], ["Ti", 0.4725, 0.802, 0.0406], ["N", 0.8022, 0.6388, 0.804], ["O", 0.4163, 0.2155, 0.1058], ["O", 0.5276, 0.8017, 0.3711], ["O", 0.8405, 0.4973, 0.4468], ["N", 0.2365, 0.2778, 0.8424], ["O", 0.728, 0.871, 0.7862], ["Hf", 0.8889, 0.3113, 0.4595], ["Hf", 0.1145, 0.9714, 0.1785], ["N", 0.0223, 0.129, 0.2582], ["O", 0.4842, 0.413, 0.8633], ["Hf", 0.2703, 0.1753, 0.9968], ["O", 0.0599, 0.2459, 0.5277], ["Ti", 0.8918, 0.8179, 0.7478], ["Ti", 0.0091, 0.5395, 0.4388], ["O", 0.4027, 0.3638, 0.4062], ["O", 0.6718, 0.3376, 0.4367], ["O", 0.0116, 0.3949, 0.343], ["O", 0.1183, 0.6088, 0.0365]]}, "run_times": ["r²SCAN and HSE06 on the channel in our DFT code, 2 runs (3 to 12 atoms): 8 to 30 s each on 16 vCPUs (AMD EPYC, Intel Xeon).", "melt, quench and vibrations of the glass with PET-MAD, 6 runs (104 atoms): 2,170 to 2,314 s each on 4 vCPUs (AMD EPYC).", "r²SCAN relaxation of the glass in our DFT code, 6 runs (104 atoms): 270 to 651 s each on 16 vCPUs (AMD EPYC, Intel Xeon).", "levels of the glass in our DFT code, once with HSE06 and twice with dielectric-dependent PBE0, 6 runs (104 atoms): 491 to 787 s each on 16 vCPUs (AMD EPYC).", "melt and quench of the film with PET-MAD, 16 runs (124 atoms): 1,857 to 2,975 s each on 4 vCPUs (AMD EPYC).", "relaxation of the sheet on the film with PET-MAD and D3, 16 runs (160 atoms): 439 to 855 s each on 4 vCPUs (AMD EPYC).", "r²SCAN+rVV10 relaxation of the stack in our DFT code, 16 runs (160 atoms): 104 to 198 s each on 16 vCPUs (AMD EPYC, Intel Xeon)."]}